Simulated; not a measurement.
{"formula": "Hf3Ni8Ga", "space_group": "R3m", "property": "relaxed structure and formation energy", "method": {"name": "r²SCAN", "program": "dft", "known_error": "On alloys and other crystals with few anions or none in our tests, it missed measured formation enthalpies by 0.05 eV per atom and volumes by 1.5% on average. Its competing phases and elements may have used any of our builds. Put on one zero, their energies agreed within 0.13 meV per atom in nine of ten, but about one magnetic run in fifty ended in another state."}, "notes": ["A learned potential took the relaxation's first steps, and DFT finished it. No distortion of lower symmetry was looked for, except any that an order of spins or orbitals brings, so the crystal may be unstable against one.", "The values with spin–orbit coupling rest on a further run, with no atom moved and the spins started along c. All the others leave it out.", "The hull is built from a list of measured and predicted phases of these elements, in the same method. Most of those were relaxed by a learned potential and then loosely by DFT, which in a few left the potential's cell as it was.", "In our tests the cohesive energies of 22 transition metals missed by 0.4 eV per atom on average, and a compound carries its elements' errors in proportion.", "The states at the Fermi level are averaged over about 0.1 eV.", "A label such as Hf1 counts that element's sites, in the structure's order.", "The formation energy is relative to hcp Hf, ferromagnetic fcc Ni and α-Ga.", "Our list of phases has no other structure of this formula, so none was compared."], "caution": "Some of these results are doubtful; see the notes after them.", "values": {"formation_energy_eV_per_atom": -0.462, "energy_above_hull_meV_per_atom": 75, "cohesive_energy_eV_per_atom": 5.39, "band_gap_eV": 0.0, "states_at_fermi_level_per_eV_per_atom": 0.64, "unenhanced_sommerfeld_coefficient_mJ_per_K2_per_mol_of_atoms": 1.51, "density_g_per_cm3": 11.4, "volume_Å3_per_atom": 13.05, "magnetic_order": "ferromagnetic", "kind_of_order_is_decided_in_this_method": false, "net_moment_μB_per_formula_unit": 0.27, "formation_energy_with_spin_orbit_eV_per_atom": -0.465, "band_gap_with_spin_orbit_eV": 0.0, "dimensions_of_bonding": 3, "is_polar": true, "nearest_neighbours_Å": {"Ni–Ni": 2.38, "Ni–Ga": 2.67, "Hf–Ni": 2.71}, "neighbours": {"Hf1": "12 Ni (3 at 2.72, 3 at 2.80 and 6 at 2.89 Å), 3 Ga at 2.85 Å and 1 Hf at 3.00 Å", "Hf2": "12 Ni (6 at 2.77, 3 at 2.83 and 3 at 2.87 Å) and 4 Hf (1 at 3.00 and 3 at 3.04 Å)", "Hf3": "12 Ni (6 at 2.71, 3 at 2.85 and 3 at 2.97 Å), 1 Ga at 2.94 Å and 3 Hf at 3.04 Å", "Ni1": "6 Ni (3 at 2.39 and 3 at 2.42 Å), 3 Ga at 2.79 Å and 3 Hf at 2.80 Å [icosahedron]", "Ni2": "6 Ni at 2.40 Å and 6 Hf (3 at 2.83 and 3 at 2.85 Å) [icosahedron]", "Ni3": "6 Ni (2 at 2.39, 1 at 2.40 and 3 at 2.42 Å), 1 Ga at 2.67 Å and 5 Hf (2 at 2.77, 2 at 2.89 and 1 at 2.97 Å) [icosahedron]", "Ni4": "6 Ni at 2.38 to 2.43 Å, 4 Hf (2 at 2.71, 1 at 2.72 and 1 at 2.87 Å) and 2 Ga at 2.93 Å [icosahedron]", "Ga": "12 Ni (3 at 2.67, 3 at 2.79 and 6 at 2.93 Å) and 4 Hf (3 at 2.85 and 1 at 2.94 Å)"}, "lowest_mixture_of_other_formulas": [{"formula": "HfNi3", "space_group": "P6_3/mmc", "share_of_atoms": 0.667, "formation_energy_eV_per_atom": -0.501}, {"formula": "Ni2HfGa", "space_group": "P6_3/mmc", "share_of_atoms": 0.333, "formation_energy_eV_per_atom": -0.61, "structure_is_from": "Alexandria"}], "energy_above_that_mixture_meV_per_atom": 75}, "structure": {"cell": {"a": 4.802, "c": 23.527}, "sites": [["Hf", "3a", 0, 0, 0], ["Hf", "3a", 0, 0, 0.1273], ["Hf", "3a", 0, 0, 0.5137], ["Ni", "3a", 0, 0, 0.3174], ["Ni", "3a", 0, 0, 0.8182], ["Ni", "9b", 0.1656, 0.8344, 0.4021], ["Ni", "9b", 0.1684, 0.8316, 0.9009], ["Ga", "3a", 0, 0, 0.6386]], "relaxed_in": "r²SCAN", "before_relaxation": {"source": "a guess, made by putting other elements into a known structure and scaling its cell", "space_group": "R3m", "cell": {"a": 4.846, "c": 23.73}, "sites": [["Hf", "3a", 0, 0, 0], ["Hf", "3a", 0, 0, 0.1279], ["Hf", "3a", 0, 0, 0.5104], ["Ni", "3a", 0, 0, 0.3159], ["Ni", "3a", 0, 0, 0.8163], ["Ni", "9b", 0.1668, 0.8332, 0.3999], ["Ni", "9b", 0.1674, 0.8326, 0.9], ["Ga", "3a", 0, 0, 0.633]]}}, "notes_on_the_results": {"notes": ["The Ni₂HfGa in the mixture lies 56 meV per atom below a measured form, which is in space group Fm-3m (COD 1523077).", "The magnetic order is undecided, since the lowest states are too close to rank with confidence. DFT often gives a metal weak moments that the real one lacks, so this one's may not be real.", "Its states at the Fermi level have no value with spin–orbit coupling, since the ground state and the further runs with it and without it don't all have the same net moment, which may or may not be the coupling's doing."]}, "run_times": {"relaxation_and_ground_state": ["The learned potential PET-OMat, first guess at the structure, which DFT may not use (12 atoms): 10 s on 4 vCPUs (AMD EPYC).", "r²SCAN single point, 12 runs (12 atoms): from 29 s (242 k-points, light settings) to 90 s (242 k-points, spin-polarised, light settings) on 4 vCPUs (Intel Xeon), summing to 11 min.", "r²SCAN single point, 3 runs (12 atoms, spin-polarised): from 28 s to 92 s (both of those: 242 k-points, light settings) on 16 vCPUs (Intel Xeon), summing to 2.6 min.", "r²SCAN relaxation (12 atoms, 256 k-points, spin-polarised, 5 steps): 38 s on 16 vCPUs (Intel Xeon).", "r²SCAN single point with band energies (12 atoms, 500 k-points, bands at 154 k-points, spin-polarised): 73 s on 16 vCPUs (Intel Xeon).", "r²SCAN single point with density of states (12 atoms, 108 k-points, 864-point k-mesh for the density of states, spin-polarised): 15 s on 16 vCPUs (AMD EPYC).", "r²SCAN+SOC single point with density of states (12 atoms, 108 k-points, 864-point k-mesh for the density of states): 48 s on 16 vCPUs (AMD EPYC).", "Together these used 2.2 vCPU-hours."]}}